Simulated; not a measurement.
{"formula": "Sr3Lu4O9", "space_group": "R32", "property": "piezoelectric response", "method": {"name": "r²SCAN, from the Berry phases and stresses of strained cells, the Born charges and the vibrations at Γ, at 0 K", "program": "dft", "known_error": "In our tests of r²SCAN on three crystals like wurtzite, d₃₃ was 2 to 20% from the measured one, and a soft crystal's coefficients, or those whose electrons' and atoms' parts largely cancel, can be much further off."}, "notes": ["The remaining notes are on the crystal's structure and ground state.", "The gap in r²SCAN is typically 20 to 30% too narrow, by our tests."], "caution": "The crystal's structure or ground state is in some doubt; see the notes after the results.", "values": {"largest_longitudinal_e_C_per_m2": null, "largest_longitudinal_d_pC_per_N": null, "largest_shear_d_pC_per_N": null, "size_of_hydrostatic_d_pC_per_N": null, "largest_longitudinal_g_mV_m_per_N": null, "largest_thickness_coupling_k2_percent": null, "largest_shear_thickness_coupling_k2_percent": null, "largest_clamped_film_e31f_C_per_m2": null, "largest_harvesting_figure_GPa": null, "e_C_per_m2": null, "d_pC_per_N": null}, "structure": {"cell": {"a": 5.865, "c": 24.673}, "sites": [["Sr", "3a", 0, 0, 0], ["Sr", "6c", 0, 0, 0.4133], ["Lu", "6c", 0, 0, 0.1558], ["Lu", "6c", 0, 0, 0.2816], ["O", "9d", 0.5832, 0, 0], ["O", "18f", 0.0135, 0.4187, 0.4435]], "relaxed_in": "r²SCAN", "starting_structure": "a calculated one from the Open Quantum Materials Database"}, "ground_state": {"method": "r²SCAN", "program": "dft", "energy_above_hull_meV_per_atom": 68, "magnetic_order": "none"}, "notes_on_the_results": {"notes": ["No reliable coefficients were found. A vibration at Γ is imaginary, at 47i cm⁻¹, so in r²SCAN the crystal would distort, unless zero-point motion or heat holds it. The response to a strain is given only at a minimum. That vibration's kinetic energy is 86% Sr. Moving the atoms along the vibration at 47i cm⁻¹ would lower the space group to R3.", "The remaining notes are on the crystal's structure and ground state.", "Another structure of this formula, one built by analogy with a form of Ba₃Lu₄O₉, in space group R3, lies 15 meV per atom below the crystal."]}, "run_times": {"this_property": ["r²SCAN DFPT Γ-point phonons, permittivity and Born charges with their ground state (16 atoms, 49 k-points, further k-points of its own for the field's response): 2.4 min on 4 vCPUs (Intel Xeon 6975P-C)."]}}